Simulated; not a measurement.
{"formula": "K4HBrCl2", "space_group": "P2/m", "property": "Bader charges", "method": {"name": "r²SCAN+rVV10, with Bader's analysis of the density", "program": "our DFT code", "known_error": "In our tests on over 100 crystals, our DFT code's and VASP's mean charges of an element differed by 0.01 e in the median, and by about 0.3 e at most, in perchlorates, where our DFT code's match a calculation with all the electrons."}, "notes": ["A Bader charge is not an oxidation state: in a salt it's usually smaller, and in an alloy it also counts how the atoms share the space.", "Our own script averages the atoms' charges, and gives any maximum of the density on a bond between two like atoms of a non-metal or metalloid to those atoms.", "The remaining notes are on the crystal's structure and ground state.", "The gap in r²SCAN+rVV10 is typically 20 to 30% too narrow, by our tests."], "values": {"mean_charges_e": {"K": 0.83, "H": -0.8, "Br": -0.83, "Cl": -0.85}, "mean_basin_volumes_Å3": {"K": 22.6, "H": 27.7, "Br": 44.8, "Cl": 39.6}}, "structure": {"cell": {"a": 7.627, "b": 4.404, "c": 7.642, "beta": 109.4}, "sites": [["K", "2m", 0.2518, 0, 0.7649], ["K", "2n", 0.2435, 0.5, 0.2356], ["H", "1a", 0, 0, 0], ["Br", "1f", 0, 0.5, 0.5], ["Cl", "1e", 0.5, 0.5, 0], ["Cl", "1g", 0.5, 0, 0.5]], "relaxed_in": "r²SCAN+rVV10", "starting_structure": "a calculated one from the Alexandria database"}, "ground_state": {"method": "r²SCAN+rVV10", "program": "our DFT code", "energy_above_hull_meV_per_atom": 27, "magnetic_order": "none"}, "run_times": {"this_property": ["Our DFT code, r²SCAN+rVV10 single point with Bader charges (8 atoms, 144 k-points): 23 s on 4 vCPUs (Intel Xeon)."]}}